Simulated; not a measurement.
{"material": "amorphous SiO₂/largely crystalline HfO₂ with an oxide layer of 75% Sc and 25% P", "family": "dipole layers between amorphous silica and largely crystalline hafnia", "design": {"dopant": "P", "codopant": "Sc", "share": 75}, "added_cations_1e14_per_cm2": {"P": 1.81, "Sc": 5.44}, "method": "Learned potentials made this structure. NEP89 quenched the two films, and PET-MAD relaxed them, and then, with every mass set to 25 u, melted the middle of the stack at 5000 K, held it at 3200 K for 4.5 ps, cooled it to 1400 K in 9 ps and then to 100 K, and relaxed it. r²SCAN at 500 eV (PAW, Γ point, dipole correction) then relaxed it for up to 12 steps, towards 0.12 eV/Å. Atoms tagged 0 stayed where the potentials put them, and those tagged 2 moved as one body. The undoped stacks' and crystalline oxides' values were calculated beforehand in the DFT code, with the same PAW files. A threshold shift is the vacuum step of a blank, which is the same stack with a layer of HfO₂, less this stack's. In trials with P alone, no chain of bonds joined the silica to the hafnia in 3 of 16 cells. The shift of such a cell is that of two separate faces with the oxide between them, and not of a bonded gate stack.", "check_against_measurements": "This method missed its check: for six elements, differences between mean shifts were 0.32 V off, where 0.25 was allowed and predicting no change gives 0.44. That supports a large change's direction, and not its size. The other quantities are unchecked. No measured shift was compared for P. Measured with Sc alone, in other stacks: −0.05 V for a whole film of its oxide, with fixed charge taken out (Adachi et al., ECS Transactions 11(4), 157, 2007).", "limits": "There is no silicon channel, gate metal or fixed charge, and the layer was put at the interface by hand. The potentials have no explicit long-range electrostatics. PET-MAD's energies favour large dipoles more than r²SCAN's do, so it probably exaggerates differences between layers. The slab's free faces can set its gap. The melt's height is fixed by an assumed volume for each oxide, which the added thickness mostly repeats.", "note": "This is one small glass. Its step scatters from glass to glass by 0.6 to 1.2 V, depending on the layer, so only the mean of many is a prediction. A state's shares are as the DFT code divides it among the atoms, and another division would give other shares.", "zero_of_the_shifts": "The blank only adds HfO₂ to HfO₂, which should shift nothing, yet its vacuum step lies 0.26 ± 0.05 V from that of the stack with no layer, for an unknown cause. So the zero of these shifts is unsure by about that much, and those from the blank were mostly more negative than the measured ones. This layer's mean shift is negative from the blank and positive from the stack with no layer, so the calculation doesn't show which way it moves a threshold.", "threshold_shift_of_all_cells_V": {"mean": -0.219, "standard_error": 0.077, "cells": 128, "mean_from_the_stack_with_no_layer": 0.046}, "r2SCAN": {"vacuum_step_hafnia_less_silica_eV": -1.01, "slab_gap_eV": 4.398, "highest_filled_state_shares": {"O": 0.95, "Si": 0.02, "Hf": 0.0, "Sc": 0.03, "P": 0.0}, "lowest_empty_state_shares": {"O": 0.39, "Si": 0.0, "Hf": 0.61, "Sc": 0.0, "P": 0.0}, "threshold_shift_V": -0.819, "largest_force_left_eV_per_angstrom": 0.08, "dopants": {"P": {"effective_coordination_number": 3.95, "oxygen_bond_angstrom": 1.537, "share_of_its_oxygens_on_Si": 0.38, "share_of_its_oxygens_on_Hf": 0.25}, "Sc": {"effective_coordination_number": 4.87, "oxygen_bond_angstrom": 2.064, "share_of_its_oxygens_on_Si": 0.32, "share_of_its_oxygens_on_Hf": 0.55}}, "Si_O_Si_bridges": 42, "oxygens_on_one_Si": 12, "O_O_bonds": 0}, "structure_from_the_learned_potentials": {"cell_angstrom": [10.5, 10.5, 29.0], "elements": "O O Si O O Si O O O O Si Si O Si O O Si Si Si O Si O O O Si Si O O O O Si Si O O O O Si O O O O O Si O Si Si O Si O O O O Si O O O O O O O O Si O Si Si Si O O Si O O O O O Hf O O O O O O Hf Hf Hf Hf O Hf Hf O O O O O O O Hf O Hf O O O O O O Hf O Hf Hf O O Hf O Hf O O O O O Hf Hf Hf O O Hf O O O Hf O O O Hf Hf O O Hf O O O O Hf Hf O O O Sc O Sc O O O Sc O O Sc O O O P O O O P Sc O Sc", "tags": "1001110011011110011100101001010001101000000101000011000101100111111101012112212121111221111122222121122112221122212211111111222211122122121122221111111111111111111111", "positions_angstrom": [[0.652, 7.603, 13.158], [4.109, 6.675, 7.378], [1.584, 4.051, 7.902], [10.411, 10.027, 9.316], [7.262, 5.611, 11.002], [1.871, 3.939, 10.996], [2.352, 7.379, 5.625], [8.678, 5.124, 7.519], [3.986, 1.73, 10.363], [8.248, 3.739, 9.474], [1.629, 8.667, 6.346], [8.431, 6.077, 11.981], [0.996, 9.441, 15.894], [1.316, 9.211, 9.362], [5.43, 0.139, 12.648], [1.655, 8.47, 7.972], [7.398, 9.168, 8.435], [0.008, 4.429, 13.263], [9.344, 10.209, 10.53], [3.952, 5.975, 20.039], [3.836, 0.393, 6.204], [2.869, 3.189, 7.434], [3.508, 0.708, 14.67], [0.127, 3.354, 7.738], [4.465, 6.22, 14.938], [7.943, 5.652, 6.155], [7.91, 9.407, 5.335], [1.009, 4.812, 12.03], [6.96, 10.434, 7.515], [1.24, 8.103, 10.531], [5.672, 6.67, 7.798], [6.789, 10.482, 5.894], [5.194, 10.15, 5.654], [2.406, 10.355, 9.655], [3.38, 9.367, 12.031], [5.534, 3.272, 6.56], [0.128, 7.892, 11.696], [0.074, 8.82, 5.858], [6.182, 8.06, 8.494], [6.534, 6.389, 6.467], [7.602, 4.289, 5.282], [2.514, 9.981, 5.952], [3.943, 3.288, 6.204], [5.003, 9.918, 10.018], [9.007, 8.393, 6.061], [4.928, 9.509, 11.613], [3.984, 0.674, 7.809], [2.973, 6.073, 6.372], [8.116, 2.613, 7.185], [3.692, 1.853, 5.45], [9.614, 6.733, 11.138], [1.549, 4.334, 9.485], [9.042, 3.619, 8.033], [3.614, 4.779, 5.55], [7.008, 1.477, 5.249], [5.413, 6.311, 16.211], [8.846, 6.849, 5.508], [3.457, 4.21, 11.118], [10.252, 2.832, 13.264], [8.65, 8.45, 7.659], [5.913, 5.393, 8.766], [3.886, 0.423, 9.394], [9.633, 1.153, 11.261], [0.303, 1.679, 12.285], [4.53, 3.004, 11.25], [6.847, 4.552, 9.861], [9.021, 4.997, 12.998], [5.926, 3.444, 10.6], [7.038, 2.917, 6.019], [7.904, 9.814, 9.856], [1.665, 5.462, 7.124], [4.38, 2.542, 12.795], [0.388, 6.04, 23.744], [1.493, 9.346, 19.232], [2.57, 4.211, 19.563], [8.028, 7.781, 21.735], [5.308, 0.786, 21.93], [5.79, 8.103, 11.781], [8.073, 2.53, 23.69], [3.899, 9.454, 20.112], [0.383, 2.54, 23.749], [5.196, 9.336, 18.317], [2.636, 7.761, 19.69], [10.385, 5.9, 18.288], [5.051, 6.046, 18.136], [0.381, 9.543, 23.751], [6.781, 4.281, 23.317], [8.094, 7.975, 19.618], [9.196, 9.519, 20.215], [9.919, 0.698, 18.676], [1.138, 0.674, 13.254], [8.904, 6.022, 20.0], [8.028, 4.279, 21.732], [8.073, 9.526, 23.696], [5.308, 4.286, 21.927], [1.53, 7.791, 23.322], [0.058, 0.788, 21.933], [2.613, 0.758, 19.423], [2.778, 7.797, 21.735], [3.971, 2.707, 19.977], [1.483, 2.48, 19.686], [8.028, 0.778, 21.737], [5.308, 7.789, 21.929], [9.254, 2.606, 20.102], [5.275, 2.642, 18.23], [0.056, 7.791, 21.935], [4.192, 2.536, 22.216], [6.779, 7.781, 23.32], [4.343, 0.767, 18.381], [9.873, 1.615, 16.13], [1.528, 0.791, 23.325], [8.078, 6.025, 23.69], [9.444, 2.535, 22.219], [6.323, 4.527, 18.505], [5.632, 2.534, 23.744], [2.824, 9.542, 23.695], [3.79, 7.758, 18.065], [1.238, 4.254, 17.842], [7.938, 4.087, 19.623], [0.107, 9.623, 17.705], [2.043, 4.8, 16.022], [5.315, 2.364, 16.264], [6.359, 7.415, 18.772], [8.139, 0.816, 19.586], [2.779, 4.289, 21.731], [2.829, 6.041, 23.685], [2.826, 2.544, 23.693], [9.446, 6.035, 22.218], [5.553, 9.698, 16.509], [9.587, 7.814, 18.199], [3.777, 4.339, 17.85], [9.442, 9.538, 22.222], [6.777, 0.781, 23.322], [6.728, 2.348, 19.668], [5.635, 6.034, 23.741], [4.196, 6.038, 22.213], [9.218, 4.257, 18.073], [0.058, 4.286, 21.933], [1.355, 6.105, 19.647], [0.92, 6.529, 16.672], [1.533, 4.288, 23.32], [4.191, 9.538, 22.22], [5.631, 9.534, 23.748], [2.779, 0.795, 21.738], [8.811, 9.91, 16.657], [1.508, 0.921, 15.47], [1.634, 0.893, 17.573], [5.763, 0.06, 14.811], [3.826, 4.722, 14.894], [6.208, 8.639, 14.249], [7.606, 0.932, 15.052], [3.182, 0.69, 12.701], [6.872, 9.764, 19.336], [0.668, 5.005, 14.605], [4.073, 2.719, 14.856], [7.75, 1.514, 17.523], [5.345, 6.414, 13.545], [2.146, 2.86, 15.566], [8.485, 0.88, 16.293], [1.515, 2.364, 11.367], [7.708, 7.143, 13.006], [9.66, 9.199, 11.739], [6.262, 7.62, 13.181], [1.251, 7.691, 14.984], [3.094, 7.043, 15.076], [0.062, 2.494, 18.175]]}, "structure_after_r2SCAN": {"cell_angstrom": [10.5, 10.5, 29.0], "elements": "O O Si O O Si O O O O Si Si O Si O O Si Si Si O Si O O O Si Si O O O O Si Si O O O O Si O O O O O Si O Si Si O Si O O O O Si O O O O O O O O Si O Si Si Si O O Si O O O O O Hf O O O O O O Hf Hf Hf Hf O Hf Hf O O O O O O O Hf O Hf O O O O O O Hf O Hf Hf O O Hf O Hf O O O O O Hf Hf Hf O O Hf O O O Hf O O O Hf Hf O O Hf O O O O Hf Hf O O O Sc O Sc O O O Sc O O Sc O O O P O O O P Sc O Sc", "tags": "1001110011011110011100101001010001101000000101000011000101100111111101012112212121111221111122222121122112221122212211111111222211122122121122221111111111111111111111", "positions_angstrom": [[0.599, 7.519, 13.118], [4.109, 6.675, 7.378], [1.584, 4.051, 7.902], [10.409, 10.01, 9.318], [7.22, 5.562, 11.026], [1.869, 3.938, 10.969], [2.352, 7.379, 5.625], [8.678, 5.124, 7.519], [3.96, 1.7, 10.341], [8.245, 3.741, 9.471], [1.629, 8.667, 6.346], [8.416, 6.024, 11.97], [0.987, 9.395, 15.81], [1.307, 9.188, 9.367], [5.457, 0.124, 12.58], [1.655, 8.47, 7.972], [7.398, 9.168, 8.435], [0.017, 4.397, 13.243], [9.336, 10.19, 10.527], [3.906, 5.944, 19.915], [3.836, 0.393, 6.204], [2.869, 3.189, 7.434], [3.508, 0.66, 14.598], [0.127, 3.354, 7.738], [4.456, 6.156, 14.836], [7.943, 5.652, 6.155], [7.91, 9.407, 5.335], [1.014, 4.799, 12.016], [6.96, 10.434, 7.515], [1.218, 8.064, 10.516], [5.672, 6.67, 7.798], [6.789, 10.482, 5.894], [5.194, 10.15, 5.654], [2.408, 10.319, 9.672], [3.446, 9.277, 12.008], [5.534, 3.272, 6.56], [0.09, 7.844, 11.663], [0.074, 8.82, 5.858], [6.182, 8.06, 8.494], [6.534, 6.389, 6.467], [7.602, 4.289, 5.282], [2.514, 9.981, 5.952], [3.943, 3.288, 6.204], [5.013, 9.894, 9.976], [9.007, 8.393, 6.061], [4.979, 9.47, 11.565], [3.984, 0.674, 7.809], [2.973, 6.073, 6.372], [8.116, 2.613, 7.185], [3.692, 1.853, 5.45], [9.565, 6.702, 11.092], [1.548, 4.373, 9.471], [9.042, 3.619, 8.033], [3.614, 4.779, 5.55], [7.008, 1.477, 5.249], [5.417, 6.258, 16.1], [8.846, 6.849, 5.508], [3.458, 4.183, 11.09], [10.294, 2.795, 13.245], [8.65, 8.45, 7.659], [5.913, 5.393, 8.766], [3.879, 0.391, 9.383], [9.616, 1.136, 11.247], [0.316, 1.66, 12.231], [4.518, 2.969, 11.215], [6.83, 4.531, 9.855], [9.022, 4.931, 12.957], [5.913, 3.397, 10.553], [7.038, 2.917, 6.019], [7.898, 9.81, 9.852], [1.665, 5.462, 7.124], [4.369, 2.489, 12.747], [0.327, 6.008, 23.621], [1.449, 9.304, 19.133], [2.513, 4.185, 19.451], [7.967, 7.749, 21.612], [5.247, 0.754, 21.808], [5.893, 8.101, 11.717], [8.012, 2.497, 23.567], [3.855, 9.408, 19.996], [0.322, 2.508, 23.626], [5.154, 9.308, 18.22], [2.593, 7.722, 19.568], [10.338, 5.867, 18.18], [5.015, 6.026, 18.024], [0.32, 9.511, 23.628], [6.72, 4.249, 23.194], [8.051, 7.941, 19.498], [9.16, 9.481, 20.086], [9.922, 0.661, 18.576], [1.168, 0.634, 13.155], [8.861, 5.984, 19.886], [7.967, 4.246, 21.609], [8.012, 9.494, 23.573], [5.246, 4.254, 21.804], [1.469, 7.759, 23.198], [-0.003, 0.756, 21.81], [2.565, 0.723, 19.31], [2.717, 7.765, 21.612], [3.925, 2.698, 19.858], [1.44, 2.446, 19.572], [7.967, 0.746, 21.614], [5.246, 7.757, 21.806], [9.209, 2.576, 19.978], [5.231, 2.616, 18.14], [-0.005, 7.758, 21.812], [4.131, 2.504, 22.093], [6.718, 7.749, 23.197], [4.305, 0.739, 18.304], [9.892, 1.565, 16.02], [1.467, 0.759, 23.202], [8.017, 5.993, 23.567], [9.383, 2.503, 22.096], [6.258, 4.498, 18.418], [5.57, 2.502, 23.621], [2.763, 9.51, 23.572], [3.751, 7.727, 17.941], [1.184, 4.216, 17.752], [7.89, 4.057, 19.499], [0.07, 9.574, 17.611], [2.075, 4.77, 15.97], [5.309, 2.283, 16.184], [6.311, 7.387, 18.673], [8.118, 0.779, 19.457], [2.718, 4.257, 21.608], [2.768, 6.009, 23.562], [2.765, 2.512, 23.57], [9.385, 6.003, 22.095], [5.53, 9.7, 16.426], [9.539, 7.774, 18.081], [3.707, 4.34, 17.706], [9.381, 9.506, 22.099], [6.716, 0.749, 23.199], [6.69, 2.3, 19.534], [5.574, 6.002, 23.618], [4.135, 6.006, 22.09], [9.166, 4.228, 17.952], [-0.003, 4.254, 21.81], [1.303, 6.075, 19.546], [0.921, 6.504, 16.618], [1.472, 4.256, 23.196], [4.13, 9.506, 22.097], [5.57, 9.502, 23.625], [2.718, 0.763, 21.615], [8.789, 9.879, 16.559], [1.52, 0.876, 15.394], [1.627, 0.851, 17.469], [5.768, 0.056, 14.742], [3.842, 4.656, 14.773], [6.207, 8.615, 14.206], [7.623, 0.914, 14.947], [3.206, 0.623, 12.63], [6.851, 9.733, 19.196], [0.656, 4.978, 14.588], [4.06, 2.665, 14.79], [7.792, 1.51, 17.413], [5.307, 6.42, 13.442], [2.144, 2.829, 15.494], [8.498, 0.851, 16.186], [1.485, 2.364, 11.282], [7.716, 7.075, 13.026], [9.647, 9.168, 11.723], [6.28, 7.6, 13.138], [1.228, 7.634, 14.935], [3.062, 6.934, 15.03], [0.003, 2.473, 18.058]]}, "run_times": ["melt and quench of 2 cells with the learned potential PET-MAD, 64 runs (166 atoms): 2,189 to 5,757 s each on 4 vCPUs (AMD EPYC, Intel Xeon).", "r²SCAN relaxation, 128 runs (166 atoms): 149 to 872 s each on 16 vCPUs (AMD EPYC, Intel Xeon).", "HSE06 single point, 4 runs (166 atoms): 520 to 951 s each on 16 vCPUs (AMD EPYC, Intel Xeon)."]}